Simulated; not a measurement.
{"formula": "C16H12CdN6S4", "space_group": "P2_1/c", "property": "refractive index and optical absorption", "method": {"name": "r²SCAN+rVV10 by independent particles, moved to HSE06's gap, without excitons, local fields, phonons or spin–orbit coupling", "program": "dft", "known_error": "In our tests on 54 crystals with direct gaps over 1.2 eV, it missed the refractive index measured below the gap by 3% on average, while Abbe numbers were about a quarter too high, and absorption near the edge was often only half the measured."}, "notes": ["Local fields would lower the index and the absorption most for light polarised perpendicular to its chains.", "The onsets share the error of HSE06's gap. In our tests on 150 semiconductors to which it gave 1 to 4 eV, HSE06 missed the measured gap by 0.3 eV on average, and was up to about 1 eV too narrow in ionic ones.", "Coordinates of k are in the reciprocal axes of the conventional cell.", "The remaining notes are on the crystal's structure and ground state.", "The gap in r²SCAN+rVV10 is typically 20 to 30% too narrow, by our tests."], "caution": "Some of these results are doubtful; see the notes after them.", "values": {"refractive_index_at_long_wavelengths": 1.95, "electronic_permittivity": 3.79, "refractive_index_at_589_nm": 2.11, "refractive_index_at_589_nm_by_polarisation": {"at 40° from c": 1.96, "along b": 1.97, "at 48° from a": 2.38}, "birefringence_at_long_wavelengths": 0.258, "birefringence_at_589_nm": 0.427, "abbe_number": null, "onset_of_direct_absorption_at_1_per_μm_eV": 2.27, "onset_above_band_gap_eV": 0.17, "onset_of_direct_absorption_at_10_per_μm_eV": 2.77, "direct_absorption_at_589_nm_per_μm": 0.023, "efficiency_of_an_ideal_solar_cell_0.5_μm_thick_by_direct_absorption_percent": 15.6}, "structure": {"cell": {"a": 5.861, "b": 11.292, "c": 14.74, "beta": 98.6}, "sites": [["Cd", "2a", 0, 0, 0], ["C", "4e", 0.046, 0.023, 0.5408], ["C", "4e", 0.0524, 0.6528, 0.6954], ["C", "4e", 0.2586, 0.5169, 0.0955], ["C", "4e", 0.3228, 0.0334, 0.6824], ["C", "4e", 0.4018, 0.6049, 0.0671], ["C", "4e", 0.4044, 0.14, 0.3749], ["C", "4e", 0.4911, 0.6421, 0.464], ["C", "4e", 0.4845, 0.0061, 0.2612], ["N", "4e", -0.0111, 0.5754, 0.6441], ["N", "4e", 0.3187, 0.6147, 0.4895], ["N", "4e", 0.3532, 0.0905, 0.2913], ["H", "4e", 0.0408, 0.5945, 0.9286], ["H", "4e", 0.2192, 0.1027, 0.706], ["H", "4e", 0.2098, 0.1209, 0.2491], ["H", "4e", 0.3635, 0.6474, 0.0009], ["H", "4e", 0.2869, 0.2072, 0.3925], ["H", "4e", 0.4301, 0.5262, 0.6924], ["S", "4e", 0.1379, 0.7544, 0.771], ["S", "4e", 0.2706, 0.1867, 0.0703]], "relaxed_in": "r²SCAN+rVV10", "starting_structure": "a measured one from the Crystallography Open Database"}, "ground_state": {"method": "r²SCAN+rVV10", "program": "dft", "energy_above_hull_meV_per_atom": 239, "magnetic_order": "none"}, "notes_on_the_results": {"notes": ["Every transition is moved up by 0.71 eV, which makes the least direct gap 2.10 eV, as in HSE06. That is also its band gap.", "The transition across r²SCAN+rVV10's least direct gap, at the zone-boundary point k = (0.5, 0, 0), is forbidden or nearly so: its Kane energy 2|p|²/m is under 0.01 eV. The first transition at that point whose mean Kane energy is 1 eV or more lies 1.52 eV higher.", "Some polarisation reaches 1 per μm at 2.19 eV, and at 2.49 eV all of them do, a spread of 0.30 eV. The first polarisation lies nearly perpendicular to the ab plane and the last at 35° from c, 50° apart.", "Up to 9 eV, the mean ε₂, smoothed by 0.1 eV, has 5 peaks, of which the lowest in energy and the most prominent are 1.3 at 2.8 eV, 5.2 at 3.7 eV, 2.0 at 4.5 eV and 8.0 at 6.2 eV.", "Light of 589 nm lies above the direct gap, so the index there is the real part of a complex one, which we haven't tested and which can change fast with the wavelength. The mean index rises by 0.1065 from 656 to 486 nm, for an Abbe number of 10.5, which doesn't count, since the crystal absorbs at or near those wavelengths.", "Sunlight (AM1.5G) offers 12.5 mA/cm² above the band gap of 2.10 eV, of which a film 500 nm thick on a mirror, with no reflection at its front, absorbs 9.4. With only the radiative loss of a perfect absorber with that gap, a film's efficiency would be 15.6%.", "The remaining notes are on the crystal's structure and ground state.", "Its volume ends 6% smaller than in the measured structure from which it began. The calculation leaves out thermal and zero-point expansion."]}, "run_times": {"this_property": ["HSE06 single point with band energies (78 atoms, 6 k-points, bands at 6 k-points): 44 s on 32 vCPUs (AMD EPYC).", "r²SCAN+rVV10 single point with independent-particle optics (78 atoms, 20 k-points, 364 bands, k·p interpolation between the k-points): 71 s on 16 vCPUs (AMD EPYC).", "r²SCAN+rVV10 single point with independent-particle optics (78 atoms, 20 k-points, 1 k-point for the optics, 96 empty bands): 48 s on 16 vCPUs (AMD EPYC).", "Together these used 55 vCPU-minutes."]}}